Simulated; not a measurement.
{"formula": "Fe3Zn", "space_group": "Cmmm", "property": "plasma frequency and Fermi velocity", "method": {"name": "r²SCAN", "program": "The DFT code and BoltzTraP2 26.3.1", "known_error": "In our tests on 28 metals, its plasma frequencies missed the measured ones by 13% in the median and were mostly too high, most of all in the magnets Fe and FeSn, at 1.7 and 2.6 times the measured."}, "notes": ["BoltzTraP2 interpolated the bands from 2645 irreducible k-points. The sums over the Fermi surface are at 300 K, without spin–orbit coupling. The plasma frequency is Drude's, unscreened. All electrons are taken to have one mean free path λ, which isn't calculated. Correlations that make electrons heavier are left out.", "These are the figures of the magnetic order that is given, and can change much with that order.", "The remaining notes are on the crystal's structure and ground state.", "r²SCAN puts the magnetic metals Cr, Fe and Co too low in energy beside many of their compounds, so one that has been made can seem unstable, most of all where that element is among its competing phases.", "r²SCAN can give a metal moments that are too large, or that the real one lacks, and can choose the wrong order."], "caution": "The crystal's structure or ground state is in some doubt; see the notes after the results.", "structure": {"cell": {"a": 2.942, "b": 4.034, "c": 8.215}, "sites": [["Fe", "2a", 0, 0, 0], ["Fe", "4l", 0, 0.5, 0.2437], ["Zn", "2d", 0, 0, 0.5]], "relaxed_in": "r²SCAN", "starting_structure": "a calculated one from the Materials Project"}, "values": {"plasma_frequency_eV": 4.19, "rms_fermi_velocity_1e5_m_per_s": 4.76, "resistivity_times_mean_free_path_1e-16_ohm_m2": 14.3, "lowest_plasma_frequency_eV": 1.59, "highest_plasma_frequency_eV": 5.17, "resistivity_times_mean_free_path_along_best_axis_1e-16_ohm_m2": 9.96, "resistivity_times_mean_free_path_along_worst_axis_1e-16_ohm_m2": 81.7}, "ground_state": {"method": "r²SCAN", "program": "dft", "energy_above_hull_meV_per_atom": 10, "magnetic_order": "antiferromagnetic", "kind_of_order_is_decided_in_this_method": false}, "notes_on_the_results": {"notes": ["The plasma frequency is 5.17 eV along b, 4.83 along a and 1.59 along c, with a root mean square of 4.19. On their own k-mesh, these sums have 0.36 states per eV and atom at the Fermi level.", "The resistivity times λ is 9.96 × 10⁻¹⁶ Ω m² along b, 10.3 along a and 81.7 along c, with a harmonic mean of 14.3.", "The remaining notes are on the crystal's structure and ground state.", "The magnetic order is undecided, since the lowest states are too close to rank with confidence."]}, "run_times": {"this_property": ["r²SCAN single point with band energies, 11 runs (8 atoms, 2,116 k-points, spin-polarised): from 21 s (bands at 166 k-points) to 39 s (bands at 320 k-points) on 16 vCPUs (AMD EPYC), summing to 5.5 min.", "BoltzTraP2, band interpolation and Boltzmann transport, 4 runs (8 atoms, 16 bands): from 10 s (422 irreducible k-points) to 51 s (2,645 irreducible k-points) on 4 vCPUs (AMD EPYC), summing to 90 s.", "Together these used 94 vCPU-minutes."]}}